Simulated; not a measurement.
{"formula": "Sr2P2S6", "space_group": "P2_1/c", "property": "vacancy", "of": {"defect": "P vacancy", "charge": 0}, "method": {"name": "r²SCAN supercell, relaxed in a fixed cell", "program": "dft", "known_error": "In 25 pure metals the vacancy's energy was 0.3 eV from the measured one on average and up to 1.1 eV off, and five vacancies other than O's in compounds with a gap were 0.2 to 1.1 eV too low; no alloy or metallic compound was checked, and of magnetic compounds only two oxides, whose O vacancies were 0.3 and 0.9 eV too high."}, "notes": ["It is in a supercell of 60 atoms that repeats every 10.2 Å.", "In the compound the chemical potential of P is at most its element's, and wherever it is lower, the vacancy costs less by as much.", "Only the neutral defect was calculated, though in a crystal with a gap a charged one may cost less.", "The remaining notes are on the crystal's structure and ground state.", "The gap in r²SCAN is typically 20 to 30% too narrow, by our tests."], "structure": {"cell": {"a": 6.717, "b": 7.632, "c": 11.436, "beta": 124.27}, "sites": [["Sr", "4e", 0.2092, 0.1132, 0.2493], ["P", "4e", 0.1285, 0.6071, 0.0655], ["S", "4e", 0.0894, 0.2025, 0.9415], ["S", "4e", 0.2794, 0.688, 0.9633], ["S", "4e", 0.3602, 0.5037, 0.2589]], "relaxed_in": "r²SCAN", "starting_structure": "a calculated one from the Materials Project"}, "values": {"formation_energy_with_its_atom_put_in_its_element_eV": 3.37, "the_same_with_no_atom_moved_eV": 7.1, "element_as": "black P (space group Cmce; measured enthalpies usually start from red P or else from white P, which lies higher)", "change_of_net_moment_muB": 1.0}, "ground_state": {"method": "r²SCAN", "program": "dft", "energy_above_hull_meV_per_atom": 0, "magnetic_order": "none"}, "notes_on_the_results": {"notes": ["Relaxing moves the nearest atoms: 3 S by between 1.49 Å inwards and 0.24 Å outwards; 1 P by 0.06 Å inwards. The distances that shorten by 0.4 Å or more, to under 3.6 Å, are 1 S–S from 3.41 to 2.04 Å, 1 P–S from 3.40 to 2.18 Å, 1 S–S from 3.41 to 2.75 Å, 2 S–S from 3.81 to 3.27 Å and 1 S–S from 5.12 to 3.47 Å.", "The crystal's gap in r²SCAN is 3.55 eV, and the vacancy leaves 1.0 electrons in it, about 1.0 eV above the valence band, and 1.0 empty states in it, about 2.3 eV above the valence band. Further empty levels lie down to about 0.2 eV under the conduction band, and further filled levels lie up to about 0.3 eV above the valence band.", "A learned potential (PET-OMat) gave DFT its first guess. It also pushed the atoms around this vacancy to look for other minima, and the lowest that it reached in that way led DFT to a higher form. Six further starting structures for DFT had a new bond between two of the vacancy's anions, or one anion moved into the empty site. One of the first kind gave the lowest form. Also relaxed: the same site from a starting structure with bonded anions, 0.02 eV higher (its largest move is S's 1.69 Å, its shortest new contact is S–S at 2.04 Å and its highest filled level lies about 1.1 eV above the valence band); the same site from a pushed guess, 0.06 eV higher (its largest move is S's 1.72 Å, its shortest new contact is S–S at 2.03 Å and its highest filled level lies about 1.3 eV above the valence band); the same site from its first guess, 0.15 eV higher (its largest move is S's 1.66 Å, its shortest new contact is S–S at 2.06 Å and its highest filled level lies about 1.6 eV above the valence band); the same site from a starting structure with bonded anions, 0.22 eV higher; the same site from a starting structure with an anion in the empty site, 0.25 eV higher; the same site from a starting structure with an anion in the empty site, 0.33 eV higher."]}, "run_times": {"this_property": ["The learned potential PET-OMat, relaxations of a supercell with a vacancy (59 atoms, 1 defect position): 53 s on 16 vCPUs (AMD EPYC).", "r²SCAN relaxation in a fixed cell, 19 runs (6 k-points): from 26 s (60 atoms, 6 steps) to 2.5 min (59 atoms, spin-polarised, 6 steps) on 16 vCPUs (AMD EPYC), summing to 16 min.", "r²SCAN single point, 24 runs (59 atoms, spin-polarised): from 22 s (6 k-points) to 70 s (18 k-points) on 16 vCPUs (AMD EPYC), summing to 14 min.", "r²SCAN single point, 2 runs (20 atoms): 10 s (18 k-points) and 27 s (54 k-points) on 4 vCPUs (AMD EPYC).", "Together these used 8.4 vCPU-hours.", "Its runs, timed or not, include those on the perfect crystal, but not any shared ones behind its element's energy."]}}